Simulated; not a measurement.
{"formula": "Zn2(AsO4)(OH)", "space_group": "P-1", "property": "band gap under pressure", "method": {"name": "r²SCAN, from cells of slightly less and more volume with the shape and atoms relaxed, at 0 K", "program": "dft", "known_error": "In our tests of r²SCAN on nine mostly stiff crystals without moments, the gap's dE/d ln V was on average 1.0 eV from the measured one and its dE/dP 7 meV per GPa, though a soft crystal's error per GPa can be many times that."}, "notes": ["The remaining notes are on the crystal's structure and ground state.", "The gap in r²SCAN is typically 20 to 30% too narrow, by our tests."], "caution": "Some of these results are doubtful; see the notes after them.", "structure": {"cell": {"a": 5.623, "b": 5.815, "c": 6.728, "alpha": 76.57, "beta": 75.97, "gamma": 87.93}, "sites": [["Zn", "2i", 0.0217, 0.2339, 0.3127], ["Zn", "2i", 0.3929, 0.7499, 0.9996], ["H", "2i", 0.4261, 0.4046, 0.3121], ["As", "2i", 0.1687, 0.2539, 0.7748], ["O", "2i", 0.045, 0.7523, 0.996], ["O", "2i", 0.0553, 0.1115, 0.6242], ["O", "2i", 0.2384, 0.5349, 0.6414], ["O", "2i", 0.3526, 0.3906, 0.1983], ["O", "2i", 0.4231, 0.1171, 0.8332]], "relaxed_in": "r²SCAN", "starting_structure": "a measured one from the Crystallography Open Database"}, "values": {"gap_slope_with_pressure_meV_per_GPa": 0.5, "gap_slope_with_log_volume_eV": -0.03, "least_direct_gap_slope_with_log_volume_eV": -0.14, "hydrostatic_bulk_modulus_GPa": 60.5}, "ground_state": {"method": "r²SCAN", "program": "dft", "energy_above_hull_meV_per_atom": 0, "band_gap_eV": 3.15, "magnetic_order": "none"}, "notes_on_the_results": {"notes": ["With 2% less and more volume (steps of 0.02 in ln V), and the shape and atoms relaxed, the pressure changes by +1.27 and −1.15 GPa, which is a bulk modulus of 60.5 GPa. Each 1% of volume changes a by 0.31%, b by 0.24% and c by 0.34%, and the angles too.", "The r²SCAN gap changes by −1 meV when squeezed and by −2 meV when stretched, so dE/d ln V is −0.03 eV and dE/dP is 0.5 meV per GPa. The two sides differ, so that slope is rough.", "The least direct gap changes by +2 meV when squeezed and by −4 meV when stretched, so its dE/d ln V is −0.14 eV and its dE/dP is 2.3 meV per GPa.", "A slope of under 1 eV in the volume is within the method's error, so even its sign is unsure."]}, "run_times": {"this_property": ["r²SCAN relaxation in a fixed cell, 9 runs (18 atoms, 200 k-points): from 18 s (3 steps) to 38 s (5 steps) on 16 vCPUs (AMD EPYC), summing to 4.0 min.", "r²SCAN single point with band energies, 3 runs (18 atoms, 48 k-points, bands at 78 k-points): 7 to 10 s each on 16 vCPUs (AMD EPYC), summing to 26 s.", "Together these used 71 vCPU-minutes."]}}